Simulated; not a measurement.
{"formula": "BeGeN2", "space_group": "I-42d", "property": "point defect", "of": {"defect": "Ge vacancy"}, "method": {"name": "r²SCAN supercell at one k-point, searched from several starting structures in PBEsol, corrected for its size, and set against HSE06's band edges", "program": "VASP 6.6.1, with our DFT code for the band edges and the permittivity, and pydefect 0.10.1 for the correction", "known_error": "This sort of defect wasn't checked systematically, but donors' levels deeper than 0.1 eV were 0.4 eV from measured ones on average, and anion vacancies' 0.6 eV, and localised holes were up to 0.8 eV too deep; formation energies were 0.5 eV off for Schottky and Frenkel pairs, nearly all in halides, and a like calculation of neutral oxygen vacancies was 0.8 eV off."}, "notes": ["Charges from +4 to −4 were calculated, in a supercell of 96 atoms whose images lie 9.8 Å apart. There, at one mean-value k-point, away from Γ, VASP relaxed 54 defect structures with PBEsol, and then, with r²SCAN, the best at each charge that the defect held. A relaxation stops, often at its first step in the second functional, once it is predicted to gain under 4 meV more in the first or 8 meV in the second, and that gain is counted. One that runs out of steps may have up to 50 meV left. The size correction (after Kumagai and Oba) uses a static permittivity of 8.9 to 9.5 by axis.", "The remaining notes are on the crystal's structure and ground state.", "The gap in r²SCAN is typically 20 to 30% too narrow, by our tests."], "caution": "Some of these results are doubtful; see the notes after them.", "structure": {"cell": {"a": 4.177, "c": 8.429}, "sites": [["Be", "4a", 0, 0, 0], ["Ge", "4b", 0, 0, 0.5], ["N", "8d", 0.2321, 0.25, 0.125]], "relaxed_in": "r²SCAN", "starting_structure": "a calculated one from the Alexandria database"}, "values": {"host_band_gap_eV": 4.46, "stable_charges": null, "transition_levels": [{"charges": "-2/-3", "above_valence_band_eV": null, "below_conduction_band_eV": null}, {"charges": "-3/-4", "above_valence_band_eV": 3.84, "below_conduction_band_eV": 0.62, "kind": "hole localised at the defect"}], "formation_energy_with_fermi_level_at_valence_band_top_eV": {"0": 7.39, "-2": null, "-3": 15.12, "-4": 18.97}, "formation_energy_with_fermi_level_in_mid_gap_eV": null, "growth_for_these_energies": {"chemical_potentials_from_elements_at_0_K_eV": {"Ge": 0.0}, "in_equilibrium_with": ["elemental Ge", "solid Be₃N₂ from the Materials Project"]}, "unpaired_electrons": {"-3": 1, "-4": 0}, "capture_of_a_carrier": {"charge_before": -3, "captures": "electron", "zero_phonon_line_eV": 0.62, "relaxation_energy_eV": 0.59, "mean_phonon_energy_meV": 87, "huang_rhys_factor": 6.8, "classical_barrier_to_nonradiative_capture_eV": 0.0, "emission_peak_if_radiative_eV": null, "emission_width_at_300_K_eV": null}}, "ground_state": {"method": "r²SCAN", "program": "our DFT code", "energy_above_hull_meV_per_atom": 0, "magnetic_order": "none"}, "notes_on_the_results": {"notes": ["Aligned by the mean electrostatic potential, HSE06's valence-band top lies 0.60 eV below r²SCAN's, and its conduction-band bottom 0.07 eV above r²SCAN's, whose gap is 3.79 eV with the supercell's settings. Unless it is said below, a deep level stays put while those edges move, so its depth changes by that edge's shift.", "At the level (−3/−4) the hole is localised on a single N (one with 2 Be and 1 Ge neighbours). Its energy is taken from the orbital that it empties, in the distorted cell with that orbital filled, since r²SCAN would spread it out, and moves with the valence-band top from r²SCAN to HSE06.", "At a charge of −4, its 4 nearest N (at first 1.86 Å away) move about 0.15 Å outwards. At a charge of 0, one N atom nearby moves 2.0 Å, into the empty site, and then has 3 N at 1.51 to 1.57 Å. At a charge of −3 the defect has the localised hole. 66% of its orbital is on one N. The N's 2 bonds to Be, of 1.62 Å, lengthen by 0.06 Å, and its bond to Ge, of 1.77 Å, lengthens by 0.07 Å.", "By these energies the crystal can't form from N₂ at 1000 K and 1 bar (−1.03 eV for N), so the growth that needs the least of that gas is taken, whether or not it is the best.", "At a charge of −3 the defect can capture an electron from the conduction-band bottom, which frees 0.62 eV. The atoms then move, by 1.1 amu^½ Å in mass-weighted distance, and give 0.59 eV to phonons, so the emission peaks at 0.02 eV. Of that relaxation, 0.17 eV is the correction for the cell's size, mostly for the ions' polarisation beyond it. The motion and its forces are only those within the cell. By the forces that set off that motion, the phonons' mean energy is 87 meV, and so the Huang–Rhys factor is 6.8. That makes the band 0.54 eV wide at half its height in the cold, and 0.56 eV at 300 K. The two states' parabolas cross 0.00 eV up, which is the classical barrier to capture without light. Any error in HSE06's gap passes into these energies. Stiff modes rule the phonons' mean energy, so the Huang–Rhys factor is a lower bound. By these energies so much of what the capture frees goes to phonons that it would hardly give light, so its peak and width are only for information. In our tests in GaN, this method's emission peaks were 0.15 to 0.9 eV too low.", "At a charge of −2 or above, the vacancy's holes can bond the anions around it in many ways. So further starting structures brought those anions together, or moved one towards the empty site. The most promising new structures, if any, were also relaxed in r²SCAN, and count where it finds them clearly lower. A still lower one isn't ruled out. At a charge of +1, r²SCAN's own state would be stable. It is left out, since this method can't put a further hole's energy on the same footing as the trapped first one's, so the defect may well turn positive.", "These further numbers aren't settled. States at a charge of +4, +3, +2, +1, −1 and −2 aren't counted, since this method can't put a further, loosely held hole on the same footing as the trapped first one. If they are counted, then by r²SCAN's own states, at +4, +3, +2, +1, 0, −1, −2, −3 and −4, without the trapped one, (+4/+3) lies 0.30 eV above the valence-band top, (+3/+2) lies 0.53 eV above the valence-band top, (+2/+1) lies 1.27 eV above the valence-band top, (+1/−1) lies 1.83 eV above the valence-band top, (−1/−2) lies 1.65 eV below the conduction-band bottom and (−2/−3) lies 1.11 eV below the conduction-band bottom. The formation energy in mid-gap is then 6.90 eV, under the conditions of growth that favour the defect most.", "With the Fermi level at the valence-band top, N on Ge's site and a distant vacancy of N together cost 2.2 eV less, so there this vacancy may turn into such a pair. With the Fermi level at the conduction-band bottom, Be on Ge's site and a distant vacancy of Be together cost 3.4 eV less, so there this vacancy may turn into such a pair. Whether a charge more positive than −2 is stable isn't known, since that turns on an energy that this method can't give.", "These numbers aren't settled, and are only for information. The charges that came out stable are 0, −3 and −4. With the Fermi level at the valence-band top, the formation energy came out at 14.88 eV or less at a charge of −2. A bound isn't a run's energy, but that of the next charge with a weakly bound carrier added. Counted from the valence-band top, the runs put the level (0/−3) at 2.58 eV. In mid-gap the formation energy came out at 7.39 eV.", "The size correction reaches 4.4 eV, so the energy at a charge of −4 is less sure. At a charge of 0 it has in effect become N on Ge's site beside a vacancy of N. No barrier to that change was calculated, so a plain vacancy may persist, with other levels. Only the nearest neighbours are listed, so longer bonds may be left out. HSE06 often makes so wide a gap too narrow, by a few tenths of an eV or, in the widest, by over 2 eV, so levels may lie further from one edge or both than is given, and one just inside the true gap may be missed. The edges' error also passes into the formation energies of charged states, and of those with a shallow or localised carrier.", "Another form of this crystal is 3 meV per atom lower, so this one may be unstable to a distortion that this supercell can't hold."]}, "run_times": {"this_property": ["Our DFT code, r²SCAN single point (8 atoms, 128 k-points): 6 s on 4 vCPUs (AMD EPYC).", "Our DFT code, HSE06 single point with band energies (8 atoms, 75 k-points, bands at 1 k-point): 10 s on 16 vCPUs (AMD EPYC).", "Our DFT code, r²SCAN single point with band energies (8 atoms, 245 k-points, bands at 4 k-points): 4 s on 4 vCPUs (AMD EPYC).", "Our DFT code, r²SCAN DFPT Γ-point phonons, permittivity and Born charges with their ground state (8 atoms, 128 k-points, further k-points of its own for the field's response): 21 s on 4 vCPUs (AMD EPYC).", "pydefect, finite-size charge corrections, 54 runs: 2 to 5 s each on 4 vCPUs (AMD EPYC), summing to 2.3 min.", "Its runs, timed or not, include those on the perfect crystal, and any on an element, but not those behind its hull of competing phases."]}}